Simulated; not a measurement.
{"formula": "Nb4Ru5Zn", "space_group": "P4/mmm", "property": "Mössbauer parameters", "of": {"nucleus": "99Ru"}, "method": {"name": "r²SCAN", "program": "dft", "known_error": "In our tests its isomer shifts missed 11 measured ones by 0.06 mm/s on average, of a range of 1.9."}, "notes": ["The parameters are for atoms at rest. Velocities are for the γ ray of 89.4 keV. The coupling is eQVzz, for the excited level's tabulated quadrupole moment Q of +231 mb (Stone, IAEA, INDC(NDS)-0833, 2021). A site's number counts its element's sites in the structure's order.", "The hyperfine field rests on the calculated magnetic order, leaves out its orbital and dipolar parts, which can be as large, and isn't given as a value. In our tests on two oxides, with parallel spins, it was 0.9 and 2.9 times the measured one.", "The isomer shift is against Ru metal, from the density at the nucleus by a straight line that is fitted to the measured shifts of 11 sites. Four of those are complex ions, which we calculated in salts of our own choice. We haven't compared this nucleus's calculated couplings with measured ones.", "The gradients are those of the magnetic state, whose order, uneven filling of the orbitals or slight distortion can give a site a gradient or an asymmetry that the structure's symmetry forbids.", "The remaining notes are on the crystal's structure and ground state.", "r²SCAN can give a metal moments that are too large, or that the real one lacks, and can choose the wrong order."], "caution": "The crystal's structure or ground state is in some doubt; see the notes after the results.", "values": {"sites": {"Ru1": {"isomer_shift_mm_per_s": 0.03, "quadrupole_coupling_mm_per_s": 0.0, "Vzz_1e21_V_per_m2": 0.011, "asymmetry": 0, "Vzz_axis": "along c", "contact_hyperfine_field_T": null}, "Ru2": {"isomer_shift_mm_per_s": 0.02, "quadrupole_coupling_mm_per_s": -0.19, "Vzz_1e21_V_per_m2": -2.5, "asymmetry": 0, "Vzz_axis": "along c (towards a neighbouring Ru)", "contact_hyperfine_field_T": null}, "Ru3": {"isomer_shift_mm_per_s": -0.22, "quadrupole_coupling_mm_per_s": -0.47, "Vzz_1e21_V_per_m2": -6.13, "asymmetry": 0, "Vzz_axis": "along c", "contact_hyperfine_field_T": null}}, "mean_isomer_shift_mm_per_s": -0.08}, "structure": {"cell": {"a": 3.159, "c": 15.371}, "sites": [["Nb", "2g", 0, 0, 0.1027], ["Nb", "2g", 0, 0, 0.3118], ["Ru", "1c", 0.5, 0.5, 0], ["Ru", "2h", 0.5, 0.5, 0.2047], ["Ru", "2h", 0.5, 0.5, 0.4027], ["Zn", "1b", 0, 0, 0.5]], "relaxed_in": "r²SCAN", "starting_structure": "a calculated one from the Alexandria database"}, "ground_state": {"method": "r²SCAN", "program": "dft", "energy_above_hull_meV_per_atom": 55, "magnetic_order": "ferromagnetic", "kind_of_order_is_decided_in_this_method": false}, "notes_on_the_results": {"notes": ["At Ru1 the calculation gives a contact hyperfine field of −0.2 T, counted as positive along the crystal's net spin moment.", "At Ru2 the calculation gives a contact hyperfine field of −1.4 T, counted as positive along the crystal's net spin moment.", "At Ru3 the calculation gives a contact hyperfine field of +0.4 T, counted as positive along the crystal's net spin moment.", "By Löwdin's projections, Ru1's d orbitals hold 7.31 electrons, and dxy + dx²−y² − (dxz + dyz)/2 − dz² is +0.02, with z along the axis of Vzz; Ru2's d orbitals hold 7.30 electrons, and dxy + dx²−y² − (dxz + dyz)/2 − dz² is +0.01, with z along the axis of Vzz; Ru3's d orbitals hold 7.50 electrons, and dxy + dx²−y² − (dxz + dyz)/2 − dz² is −0.07, with z along the axis of Vzz. These counts move charge from anions to cations, so they compare only between sites with like neighbours, and to about 0.03 electron. A positive imbalance makes Vzz more positive, but uneven p orbitals, which aren't counted, often outweigh it.", "The remaining notes are on the crystal's structure and ground state.", "The magnetic order is undecided, since the lowest states are too close to rank with confidence.", "The ground state leaves out spin–orbit coupling, which is strong on Ru, and can change or remove the moments, and with them the order and any gap."]}, "run_times": {"this_property": ["r²SCAN single point with electric field gradients, 2 runs (10 atoms, spin-polarised): 32 s (1,176 k-points) and 67 s (2,592 k-points) on 16 vCPUs (AMD EPYC).", "r²SCAN single point (10 atoms, 576 k-points, spin-polarised): 84 s on 4 vCPUs (AMD EPYC).", "Together these used 32 vCPU-minutes."]}}